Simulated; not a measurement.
{"formula": "CdAlSbTe", "space_group": "R3m", "property": "point defect", "of": {"defect": "Pm on Cd's site"}, "method": {"name": "HSE06 supercell at one k-point, with the atoms held where r²SCAN+rVV10 left them after a search in PBEsol, and corrected for its size, with the 4f electrons of Pm held in the core, as many as Pm³⁺ has", "program": "VASP 6.6.1, with our DFT code for the band gap and the permittivities, and pydefect 0.10.1 for the correction", "known_error": "This sort of defect wasn't checked systematically, but donors' levels deeper than 0.1 eV were 0.3 eV from measured ones on average, and anion vacancies' 0.5 eV; any level at which the 4f shell of Pm gains or loses an electron is missing, and so is any charge that needs one."}, "notes": ["Charges from +1 to −3 were calculated, in a supercell of 48 atoms whose images lie 11.8 Å apart. There, at one mean-value k-point, away from Γ, VASP relaxed 24 defect structures with PBEsol, and then, with r²SCAN+rVV10, the best at each charge that the defect held. A relaxation stops, often at its first step in the second functional, once it is predicted to gain under 4 meV more in the first or 8 meV in the second, and that gain is counted. One that runs out of steps may have up to 50 meV left. The size correction (after Kumagai and Oba) uses a static permittivity of 11.0 to 11.6 by axis.", "The 4f electrons of Pm are held in the core, so any band edge, level or trapping that they would bring is left out.", "This Pm has its usual valence at a charge of +1, so at −1 the last electrons may be trapped on the host's atoms beside it. Only the nearest neighbours are listed, so longer bonds may be left out.", "The remaining notes are on the crystal's structure and ground state.", "The gap in r²SCAN+rVV10 is typically 20 to 30% too narrow, by our tests.", "With spin–orbit coupling a gap in r²SCAN+rVV10 is usually too narrow, so it needn't be nearer the real one than the gap without."], "caution": "Some of these results are doubtful; see the notes after them.", "structure": {"cell": {"a": 4.44, "c": 22.177}, "sites": [["Cd", "3a", 0, 0, 0], ["Al", "3a", 0, 0, 0.4946], ["Sb", "3a", 0, 0, 0.1249], ["Te", "3a", 0, 0, 0.614]], "relaxed_in": "r²SCAN+rVV10", "starting_structure": "a calculated one from the Materials Project"}, "values": {"host_band_gap_eV": 1.78, "stable_charges": [1, -1], "further_charges_may_be_stable": true, "transition_levels": [{"charges": "+1/-1", "above_valence_band_eV": 1.73, "below_conduction_band_eV": 0.04}]}, "ground_state": {"method": "r²SCAN+rVV10", "program": "our DFT code", "energy_above_hull_meV_per_atom": 15, "magnetic_order": "none"}, "notes_on_the_results": {"notes": ["VASP then ran HSE06 on four of the defect's structures and on the perfect cell, with the atoms held. Those are the states that were stable in r²SCAN or might become so, and the hybrid hasn't tested any other charge. The valence-band top is the perfect cell's highest level, moved by r²SCAN's step from its k-point to the true top, and the gap of 1.8 eV is HSE06's by our DFT code. These values leave out spin–orbit coupling, which narrows the ground state's gap by 0.23 eV.", "As the Fermi level rises through the gap, the defect's charge goes from +1 to −1. (+1/−1) lies 1.73 eV above the valence-band top and 0.04 eV below the conduction-band bottom. It takes more than one electron at once, but there the charge 0 lies 0.03 eV higher by a hydrogen-like estimate, so near that a negative U isn't shown.", "Counting from the valence-band top, the study from r²SCAN+rVV10's energies, in the same gap, has (+1/−1) at 1.61 eV.", "At a charge of +1, it has 3 Te at 2.97 Å and 1 Sb at 3.02 Å, where Cd had 1 Sb at 2.77 Å and 3 Te at 2.82 Å. At a charge of −1, it has 3 Te at 2.97 to 3.05 Å, 1 Cd at 3.06 Å and 1 Sb at 3.06 Å, where Cd had 1 Sb at 2.77 Å and 3 Te at 2.82 Å, and lies 0.3 Å off the site, and one Cd atom has moved 1.7 Å towards the defect's site.", "The level (+1/−1) lies so near the conduction-band bottom that the charge −1 may not be stable."]}, "run_times": {"this_property": ["Our DFT code, r²SCAN single point, 2 runs (4 atoms): 2 s (75 k-points) and 7 s (338 k-points) on 4 vCPUs.", "Our DFT code, r²SCAN single point with band energies, 3 runs (4 atoms): from 3 s (75 k-points, bands at 3 k-points) to 14 s (196 k-points, bands at 4 k-points) on 4 vCPUs (AMD EPYC), summing to 23 s.", "Our DFT code, HSE06 single point with band energies (4 atoms, 75 k-points, bands at 1 k-point): 25 s on 16 vCPUs (AMD EPYC).", "Our DFT code, r²SCAN DFPT Γ-point phonons, permittivity and Born charges with their ground state (4 atoms, 108 k-points, 432-point k-mesh for the density and further k-points of its own for the field's response): 3.5 min on 4 vCPUs (Intel Xeon).", "pydefect, finite-size charge corrections, 33 runs: 1 to 5 s each on 4 vCPUs, summing to 81 s.", "Its runs, timed or not, include those on the perfect crystal, and the semilocal search for the defect's structures."]}}